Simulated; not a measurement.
{"formula": "Y2BiPuO8", "space_group": "Cmmm", "property": "magnetic ground state among collinear orders", "method": {"name": "r²SCAN", "program": "dft", "known_error": "On compounds of Ce, Yb and the actinides in our tests, it told rightly whether a magnet has a net moment or is an antiferromagnet in 29 of 41, and gave moments to 30 of 43 that have no magnetic order."}, "notes": ["The moments are spins alone, and a site's is that within a sphere whose radius is about 0.4 of its atom's shortest bond.", "A label such as O2 counts that element's sites, in the structure's order.", "The values with spin–orbit coupling rest on a further run, with no atom moved and the spins started along c. All the others leave it out. A small change in an actinide's spin doesn't show that the coupling matters little.", "A partly filled 5f shell has several states in r²SCAN, and a calculation can end in one that is up to 0.1 eV per atom above the lowest, with another gap and another ranking of the magnetic orders.", "The moments on plutonium are the spins alone, without the orbital moment, which opposes the spin and is usually as large or larger. The real moments on plutonium, and their order, may be quite different, or they may vanish.", "r²SCAN puts the filled 5f levels of plutonium too high and the empty ones too low, so the real gap may be much wider than r²SCAN's, as it was by 1.5 to 2 eV in our tests of three dioxides.", "The ground state's two gaps alone don't show whether spin–orbit coupling has inverted the bands.", "With spin–orbit coupling a gap in r²SCAN is usually too narrow, unless the bands are inverted, so it needn't be nearer the real one than the gap without."], "caution": "Some of these results are doubtful; see the notes after them.", "values": {"magnetic_order": "antiferromagnetic", "kind_of_order_is_decided_in_this_method": true, "net_moment_μB_per_formula_unit": 0.0, "site_moments_μB": {"Pu": [1.31, -1.31], "O2": [0.08, -0.08], "O3": [0.07, -0.07]}, "with_spin_orbit": {"sizes_of_spin_moments_μB": {"Pu": 1.18}}, "without_it_on_the_same_k_points": {"sizes_of_spin_moments_μB": {"Pu": 1.31}}, "list_of_orders": [{"order": "the ground state's order (spins opposed in half of the Pu–Pu pairs at 5.08 Å and all at 7.01 Å)", "energy_meV_per_magnetic_atom": -4.7}, {"order": "spins opposed in none of the Pu–Pu pairs at 5.08 Å and all at 7.01 Å", "energy_meV_per_magnetic_atom": -3.1}, {"order": "spins opposed in all of the Pu–Pu pairs at 5.08 Å and all at 7.01 Å", "energy_meV_per_magnetic_atom": -2.7}, {"order": "spins opposed in half of the Pu–Pu pairs at 5.08 Å and none at 7.01 Å", "energy_meV_per_magnetic_atom": -1.3}, {"order": "parallel spins", "energy_meV_per_magnetic_atom": 0}]}, "structure": {"cell": {"a": 7.112, "b": 7.241, "c": 7.015}, "sites": [["Y", "4k", 0, 0, 0.244], ["Bi", "2b", 0.5, 0, 0], ["Pu", "2c", 0.5, 0, 0.5], ["O", "4g", 0.1871, 0, 0], ["O", "4h", 0.2193, 0, 0.5], ["O", "8n", 0, 0.3142, 0.2831]], "relaxed_in": "r²SCAN", "starting_structure": "a calculated one from the Alexandria database"}, "ground_state": {"method": "r²SCAN", "program": "dft", "energy_above_hull_meV_per_atom": 120}, "notes_on_the_results": {"notes": ["By their coarse meshes of k-points, the list's energies can be several meV off.", "Spins are opposed in half of the Pu–Pu pairs at 5.07 Å and in all at 7.01 Å. The spins form alternating (111) layers, 4.1 Å apart.", "This is the lowest state found from seven collinear starts. The list's distances and energies, per Pu, are from rougher runs with fewer k-points, on the structure relaxed from parallel spins. With the two compared states relaxed and with the full k-points, this state lies 4.8 meV per Pu below parallel spins. The list leaves out further states, from +0.3 up."]}}